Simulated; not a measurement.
{"series": "C adatoms on faces of Nb", "what_changes": "the face", "about": "These values are gathered from the members' own records, and the series may have further members that aren't given here. A pair of members is compared in the methods that have both. The methods disagree on it if two put it in opposite orders, each by more than any stated margin, and it's otherwise too close to tell if one is within that margin. Signs are counted likewise. A percentage is null where the mean size is within the margin. Agreement between methods doesn't show that they're right.", "quantities": [{"quantity": "adsorption energy, in eV", "methods_and_checks": ["Plane-wave PAW in the DFT code. Sites and paths were searched on a learned potential that was corrected to each member's first method, and were converged in every semilocal one, while any hybrid's values are single points. An adsorption energy is from the clean slab and the free atom, and is negative where the atom binds. Against 26 measured adsorption energies of metal atoms, nearly all on metals, r²SCAN+rVV10's median error is 26% (0.53 eV; always guessing the measured median gives 15%), and it binds too strongly in 21. That misses our mark of 10%."], "members": [{"member": "Nb(100)", "r²SCAN+rVV10": -9.526, "PBEsol": -10.066, "RPBE": -9.005}, {"member": "Nb(110)", "note": "Its own record lists a doubt, and the adatom is only metastable on the surface.", "r²SCAN+rVV10": -8.513, "PBEsol": -8.923, "RPBE": -8.033}], "agreement": {"margin": 0.02, "all methods": {"on_each_member's_sign": {"agree": 2, "disagree": 0}, "on_each_pair's_order": {"agree": 1, "disagree": 0}}, "PBEsol against r²SCAN+rVV10": {"on_each_member's_sign": {"agree": 2, "disagree": 0}, "on_each_pair's_order": {"agree": 1, "disagree": 0}, "mean_difference": -0.475, "mean_absolute_difference_as_percent_of_the_mean_size": 5.3, "mean_absolute_difference_in_changes_between_members_as_percent_of_their_mean_size": 12.8}, "RPBE against r²SCAN+rVV10": {"on_each_member's_sign": {"agree": 2, "disagree": 0}, "on_each_pair's_order": {"agree": 1, "disagree": 0}, "mean_difference": 0.5, "mean_absolute_difference_as_percent_of_the_mean_size": 5.5, "mean_absolute_difference_in_changes_between_members_as_percent_of_their_mean_size": 4.0}}}]}